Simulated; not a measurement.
{"formula": "BaTa(PO4)2", "space_group": "C2/m", "property": "effective masses", "method": {"name": "r²SCAN without spin–orbit coupling or phonons, as the bare bands' conductivity masses, averaged over each edge's carriers at 300 K", "program": "The DFT code and BoltzTraP2 26.3.1"}, "notes": ["A carrier's mass is the harmonic mean over directions.", "The distance to the next band is the least at one k-point, among the states within 0.1 eV of the edge.", "The masses are averaged over magnetic domains.", "Spin–orbit coupling on its heavy atoms can change the masses markedly.", "The moments are held in their order, which a real crystal may have lost at 300 K. Another order, even of nearly the same energy, can halve or double a heavy mass.", "Values are capped at 50 mₑ. A heavier mass is only rough, and the interpolation's noise can make it far too light.", "The remaining notes are on the crystal's structure and ground state.", "The magnetic orders were compared without spin–orbit coupling, which is strong on Ta, and can change which is lowest.", "r²SCAN can choose the wrong magnetic order, or give one to a crystal that really has none."], "caution": "Some of these results are doubtful; see the notes after them.", "structure": {"cell": {"a": 8.424, "b": 5.249, "c": 7.971, "beta": 95.15}, "sites": [["Ba", "2a", 0, 0, 0], ["Ta", "2c", 0, 0, 0.5], ["P", "4i", 0.3655, 0, 0.7171], ["O", "4i", 0.2272, 0, 0.5753], ["O", "4i", 0.311, 0, 0.8924], ["O", "8j", 0.035, 0.2579, 0.3076]], "relaxed_in": "r²SCAN", "starting_structure": "a calculated one from the Alexandria database"}, "values": {"electron_mass_mₑ": 4.9, "electron_masses_by_direction_mₑ": {"along b": 3.8, "at 3° from the normal to the bc plane": 4.2, "at 3° from c": 8.6}, "electron_density_of_states_mass_mₑ": 3.9, "effective_density_of_conduction_states_at_300_K_per_cm3": 1.9e+20, "distance_to_the_next_conduction_band_of_its_spin_eV": 0.12, "hole_mass_mₑ": 15, "hole_masses_by_direction_mₑ": {"along b": 5.0, "at 8° from a": "over 50", "at 8° from the normal to the ab plane": "over 50"}, "hole_density_of_states_mass_mₑ": 18, "effective_density_of_valence_states_at_300_K_per_cm3": 1.9e+21, "distance_to_the_next_valence_band_of_its_spin_eV": "over 3"}, "ground_state": {"method": "r²SCAN", "program": "dft", "energy_above_hull_meV_per_atom": 72, "magnetic_order": "antiferromagnetic"}, "notes_on_the_results": {"notes": ["Holes: 5.05 mₑ along b, 340 at 8° from a and 1200 at 8° from the normal to the ab plane, with a harmonic mean of 14.9. Their density-of-states mass, with all bands and valleys, is 17.9 mₑ. At the edge's own wavevector, the next band of its spin lies 4.19 eV lower. Among the states within 0.1 eV of the edge, that vertical distance falls to about 3.84 eV.", "The gap of these bands, 0.94 eV, is well under HSE06's, 2.11, so their edges may be other states than the real ones, or have other shapes.", "The magnetic cell is twice as large as the crystal's primitive cell. That folds the bands, so the next band can be the same one, brought from another wavevector.", "The remaining notes are on the crystal's structure and ground state.", "Without a U, the gap in r²SCAN of a compound with moments on an open d shell can be several times too narrow."], "on_the_method": {"known_error": "We have no test on magnets or on bands as narrow as its electrons' and holes', whose masses depend strongly on the functional, and whose real carriers often hop as small polarons."}}, "run_times": {"this_property": ["r²SCAN single point with band energies, 4 runs (24 atoms, 120 k-points, spin-polarised): from 52 s (bands at 101 k-points) to 1.9 min (bands at 320 k-points) on 16 vCPUs (AMD EPYC), summing to 5.8 min.", "BoltzTraP2, band interpolation and Boltzmann transport (24 atoms, 8 bands, 360 irreducible k-points): 4 s on 4 vCPUs (AMD EPYC).", "Together these used 93 vCPU-minutes."]}}